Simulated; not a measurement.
{"formula": "Be3Mn4Si3O12S", "space_group": "P-43n", "property": "the elastic constants, and the bulk, shear and Young's moduli", "method": {"name": "small strains, starting from the crystal as relaxed in r²SCAN+D4", "program": "our DFT code", "run_in": "r²SCAN+D4", "as_run": ["Our DFT code strained the relaxed crystal, in r²SCAN+D4."], "in_general": "The cell is strained slightly along each independent direction, its atoms are relaxed, and the elastic constants are read from the stresses, in the ground state's own method and magnetic order. The moduli are Hill's means for a dense polycrystal at 0 K. They say how a perfect crystal gives at first, and nothing of when it yields or breaks. Our DFT code, VASP or ABINIT gives the forces and stresses, and our own scripts fit the constants to them. Outside our DFT code they also relax the atoms, and they correct VASP's stress for its cutoff."}, "notes": ["Our DFT code strained the relaxed crystal, in r²SCAN+D4."], "structure": {"cell": {"a": 8.235}, "sites": [["Be", "6c", 0.25, 0.5, 0], ["Mn", "8e", 0.1683, 0.1683, 0.1683], ["Si", "6d", 0.25, 0, 0.5], ["O", "24i", 0.0855, 0.3596, 0.6404], ["S", "2a", 0, 0, 0]], "relaxed_in": "r²SCAN+D4", "starting_structure": "a calculated one from the Materials Project"}, "values": {"bulk_modulus_in_GPa": 124, "shear_modulus_in_GPa": 46, "Young's_modulus_in_GPa": 123}, "notes_on_the_results": {"notes": ["Elastic constants in GPa (atoms relaxed under strains of about 1%, averaged over magnetic domains): C₁₁ = 172, C₁₂ = 101, C₄₄ = 54.6.", "A polycrystal, by Hill's mean: bulk modulus 124 GPa, shear modulus 46.0 GPa, Young's modulus 123 GPa, Poisson's ratio 0.34.", "A scan of these strained cells with the program dftd4 found no sharp step in D4."]}, "run_times": {"this_calculation": ["Our DFT code, r²SCAN+D4 relaxation in a fixed cell for the elastic constants, 5 runs (46 atoms, 36 k-points, spin-polarised): from 46 s (2 steps) to 3.0 min (5 steps) on 16 vCPUs, summing to 10 min.", "dftd4, D4 dispersion coefficients under strain (46 atoms): 2 s on 4 vCPUs (Intel Xeon).", "Together these used 2.7 vCPU-hours."]}}